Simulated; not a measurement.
{"formula": "NiPt(CN)6", "space_group": "Fm-3m", "property": "a calculation that gave no result", "of": {"calculation": "a fit to the energies of spin orders", "settings": {"transition": "Néel"}}, "method": {"name": "a fit to the energies of spin orders, for the crystal as relaxed in r²SCAN", "program": "The DFT code for the ground state"}, "notes": ["The remaining notes are on the crystal's structure and ground state.", "r²SCAN can choose the wrong magnetic order, or give one to a crystal that really has none."], "caution": "The crystal's structure or ground state is in some doubt; see the notes after the results.", "structure": {"cell": {"a": 10.404}, "sites": [["Ni", "4a", 0, 0, 0], ["Pt", "4b", 0.5, 0.5, 0.5], ["C", "24e", 0.3068, 0, 0], ["N", "24e", 0.1963, 0, 0]], "relaxed_in": "r²SCAN", "starting_structure": "a calculated one from the Materials Cloud three-dimensional crystals database, as copied in the data set Massive Atomic Diversity"}, "ground_state": {"method": "r²SCAN", "program": "dft", "energy_above_hull_meV_per_atom": 349, "magnetic_order": "antiferromagnetic"}, "notes_on_the_results": {"notes": ["The script that sets up and analyses its runs stopped with an error, which tells nothing about the crystal or the program.", "The remaining notes are on the crystal's structure and ground state.", "The spins lie 7.4 Å or more apart and hardly couple, so they would be paramagnetic at all but the lowest temperatures.", "Without a U, the gap in r²SCAN of a compound with moments on an open d shell can be several times too narrow."]}, "run_times": {"this_calculation": ["r²SCAN single point, 4 runs (28 atoms, spin-polarised): from 17 s (25 k-points) to 20 s (3×3×3 k-mesh) on 4 vCPUs (AMD EPYC), summing to 76 s.", "UppASD, classical Heisenberg Monte Carlo temperature scan with the model's ground state, unfinished (2 spins and 12 couplings per cell, supercells of some thousands of spins): 5.2 min on 16 vCPUs (AMD EPYC).", "Together these used 87 vCPU-minutes."]}}